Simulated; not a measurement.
{"formula": "TaNb5C6", "space_group": "C2/m", "property": "electric field gradients and quadrupole couplings", "method": {"name": "r²SCAN", "program": "dft", "known_error": "In our tests on 74 crystals, 83 quadrupole couplings of various elements lay typically 10% from the measured ones, and within 25% four times in five, though small ones can be far off."}, "notes": ["Spin–orbit coupling is left out, which can move the gradients at and beside Ta. In our tests it moved some heavy elements' by next to nothing, and Bi's in Bi₂Se₃ by over half."], "caution": "Some of these results are doubtful; see the notes after them.", "values": {"sites": null}, "structure": {"cell": {"a": 5.484, "b": 9.503, "c": 5.486, "beta": 109.48}, "sites": [["Ta", "2a", 0, 0, 0], ["Nb", "2d", 0, 0.5, 0.5], ["Nb", "4g", 0, 0.3326, 0], ["Nb", "4h", 0, 0.1679, 0.5], ["C", "4i", 0.2482, 0, 0.7517], ["C", "8j", 0.2483, 0.1652, 0.2486]], "relaxed_in": "r²SCAN", "starting_structure": "a calculated one from the Alexandria database"}, "ground_state": {"method": "r²SCAN", "program": "dft", "energy_above_hull_meV_per_atom": 9, "magnetic_order": "none"}, "notes_on_the_results": {"notes": ["The gradients are for atoms at rest. Vzz is the tensor's principal value of largest size, in 10²¹ V/m², and η its asymmetry. C_Q is the size of eQVzz/h, for ⁹³Nb, which has spin 9/2 and Q = −320 mb (Stone, IAEA, INDC(NDS)-0833, 2021). A site's number counts its element's sites in the structure's order. None is given as a value, since a gradient at Nb didn't settle.", "At Nb1, Vzz = +1.09 towards a neighbouring C and η = 0.27, so ⁹³Nb has C_Q = 8.44 MHz and its highest NQR line at 1.40 MHz. A coarser mesh of k-points changes it by 5%.", "The gradient at Nb2 didn't settle, since its Vzz of about +0.12 changes by 0.05 on a coarser mesh of k-points.", "At Nb3, Vzz = −0.61 towards a neighbouring C and η = 0.11, so ⁹³Nb has C_Q = 4.69 MHz and its highest NQR line at 0.781 MHz. A coarser mesh of k-points changes it by 8%.", "By Löwdin's projections, Nb1's d orbitals hold 3.92 electrons, and dxy + dx²−y² − (dxz + dyz)/2 − dz² is +0.02, with z along the axis of Vzz; Nb3's d orbitals hold 3.92 electrons, and dxy + dx²−y² − (dxz + dyz)/2 − dz² is −0.01, with z along the axis of Vzz. These counts move charge from anions to cations, so they compare only between sites with like neighbours, and to about 0.03 electron. A positive imbalance makes Vzz more positive, but uneven p orbitals, which aren't counted, often outweigh it.", "Vzz at other sites: Ta −0.22 (with η = 0.99, so of unsure sign), C1 −0.15, C2 −0.08. Vzz at Ta is unsure, since it changes much with the k-points.", "At another element's site that isn't called unsure, a coarser mesh of k-points may change the gradient by up to a quarter, or by 0.04 × 10²¹ V/m² where it is small."]}, "run_times": {"this_property": ["r²SCAN single point with electric field gradients, 2 runs (12 atoms): 8 s (9×9×9 k-mesh) and 18 s (1,470 k-points) on 16 vCPUs (AMD EPYC).", "r²SCAN single point (12 atoms, 9×9×9 k-mesh): 14 s on 16 vCPUs (AMD EPYC).", "Together these used 11 vCPU-minutes."]}}